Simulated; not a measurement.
{"formula": "Zn5Te4Se", "space_group": "P3m1", "property": "Seebeck coefficient against doping and temperature", "of": {"carriers": "holes"}, "method": {"name": "Boltzmann equation at a constant relaxation time, on HSE06's bands with spin–orbit coupling, as our own script fitted them to its levels and r²SCAN's", "program": "The DFT code and BoltzTraP2 26.3.1", "known_error": "In our tests on 16 doped crystals with gaps under 1 eV in r²SCAN, it missed 66 measured coefficients by 20 μV/K in the median, and nine in ten by under 70. Our checks add no k-points between the lines that a note describes, so a value can occasionally be off by several times what they show, above all where many bands cross near an edge, as in a supercell."}, "notes": ["Each mass is that of one parabolic band with as many holes and the same conductivity or Seebeck coefficient.", "While one sign of carrier conducts, the coefficient depends on how the relaxation time changes with energy, and not on its length. The second set of values has scattering in proportion to the density of states, which in doped crystals missed measurements by more, nearly always falling short, and sometimes had the wrong sign.", "Doping only moves the Fermi level in the static crystal's bands, which is crude at 10²¹ per cm³. Phonon drag and polarons are left out, and whether the crystal can be so doped or so heated isn't calculated.", "The remaining notes are on the crystal's structure and ground state.", "Without spin–orbit coupling, a narrow gap in r²SCAN+rVV10 of a compound of Sb, Te, Hg or Tl can be too wide as well as too narrow.", "With spin–orbit coupling a gap in r²SCAN+rVV10 is usually too narrow, so it needn't be nearer the real one than the gap without."], "caution": "Some of these results are doubtful; see the notes after them.", "values": {"net_doping_per_cm3": [1e+18, 1e+19, 1e+20, 1e+21], "seebeck_coefficient_microvolt_per_K": {"300 K": [333, 144, 56, null], "600 K": [435, 246, 120, null], "900 K": [520, 328, 175, null]}, "seebeck_coefficient_with_scattering_by_density_of_states_microvolt_per_K": {"300 K": [306, 107, 8, null], "600 K": [371, 174, 32, null], "900 K": [427, 232, 71, null]}, "seebeck_coefficient_by_axis_microvolt_per_K": {"a": {"300 K": [333, 143, 55, null], "600 K": [434, 245, 117, null], "900 K": [518, 326, 172, null]}, "c": {"300 K": [null, null, null, null], "600 K": [null, null, 270, null], "900 K": [702, 501, 276, null]}}, "conductivity_over_relaxation_time_1e18_per_ohm_m_s": {"300 K": [0.075, 0.67, 3.8, null], "600 K": [0.055, 0.51, 3.7, null], "900 K": [0.044, 0.42, 3.5, null]}, "conductivity_over_relaxation_time_by_axis_1e18_per_ohm_m_s": {"a": {"300 K": [0.11, 1.0, 5.6, null], "600 K": [0.082, 0.77, 5.4, null], "900 K": [0.065, 0.62, 5.1, null]}, "c": {"300 K": [null, null, null, null], "600 K": [null, null, 0.19, null], "900 K": [0.0017, 0.018, 0.26, null]}}, "undoped_seebeck_coefficient_microvolt_per_K": {"600 K": -346, "900 K": -279}, "undoped_seebeck_coefficient_with_scattering_by_density_of_states_microvolt_per_K": {"600 K": -682, "900 K": -563}, "undoped_seebeck_coefficient_by_axis_microvolt_per_K": {"a": {"600 K": -314, "900 K": -270}, "c": {"600 K": -1003, "900 K": -520}}, "undoped_conductivity_over_relaxation_time_1e18_per_ohm_m_s": {"600 K": 1.4e-05, "900 K": 0.0012}, "undoped_conductivity_over_relaxation_time_by_axis_1e18_per_ohm_m_s": {"a": {"600 K": 2.1e-05, "900 K": 0.0018}, "c": {"600 K": 2e-06, "900 K": 0.00013}}, "undoped_carriers_of_each_sign_per_cm3": {"600 K": 90000000000000.0, "900 K": 8700000000000000.0}, "fermi_level_below_the_valence_band_top_eV": {"300 K": [-0.05, 0.03, 0.18, null], "600 K": [-0.15, -0.02, 0.16, null], "900 K": [-0.28, -0.1, 0.12, null]}, "conductivity_mass_in_electron_masses": {"300 K": [0.38, 0.42, 0.75, null], "600 K": [0.51, 0.55, 0.77, null], "900 K": [0.65, 0.67, 0.8, null]}, "seebeck_mass_in_electron_masses": {"300 K": [0.29, 0.27, 0.41, null], "600 K": [0.32, 0.33, 0.48, null], "900 K": [0.41, 0.43, 0.55, null]}, "highest_power_factor_over_relaxation_time_1e10_W_per_m_K2_s": {"300 K": 2.4, "600 K": 8.1, "900 K": 17}, "doping_at_that_power_factor_per_cm3": {"300 K": 3e+20, "600 K": 5e+20, "900 K": 8e+20}, "seebeck_coefficient_at_that_power_factor_microvolt_per_K": {"300 K": 48, "600 K": 74, "900 K": 87}, "with_a_coefficient_of_at_least_100_microvolt_per_K": {"highest_power_factor_over_relaxation_time_1e10_W_per_m_K2_s": {"300 K": 1.4, "600 K": 6.8, "900 K": 16}, "doping_at_that_power_factor_per_cm3": {"300 K": 7e+18, "600 K": 2e+20, "900 K": 5e+20}, "seebeck_coefficient_at_that_power_factor_microvolt_per_K": {"300 K": 170, "600 K": 100, "900 K": 101}}, "gap_of_these_bands_eV": 1.22}, "structure": {"cell": {"a": 4.231, "c": 34.802}, "sites": [["Zn", "1a", 0, 0, 0], ["Zn", "1a", 0, 0, 0.193], ["Zn", "1a", 0, 0, 0.3863], ["Zn", "1a", 0, 0, 0.5911], ["Zn", "1a", 0, 0, 0.7955], ["Zn", "1b", "1/3", "2/3", 0.1024], ["Zn", "1b", "1/3", "2/3", 0.2957], ["Zn", "1b", "1/3", "2/3", 0.4888], ["Zn", "1b", "1/3", "2/3", 0.6933], ["Zn", "1b", "1/3", "2/3", 0.8978], ["Te", "1a", 0, 0, 0.0756], ["Te", "1a", 0, 0, 0.2689], ["Te", "1a", 0, 0, 0.4622], ["Te", "1a", 0, 0, 0.6666], ["Te", "1a", 0, 0, 0.8711], ["Te", "1b", "1/3", "2/3", 0.5644], ["Te", "1b", "1/3", "2/3", 0.7689], ["Te", "1b", "1/3", "2/3", 0.9733], ["Se", "1b", "1/3", "2/3", 0.1728], ["Se", "1b", "1/3", "2/3", 0.3661]], "relaxed_in": "r²SCAN+rVV10", "starting_structure": "a calculated one from the Alexandria database"}, "ground_state": {"method": "r²SCAN+rVV10", "program": "dft", "energy_above_hull_meV_per_atom": 23, "magnetic_order": "none"}, "notes_on_the_results": {"notes": ["The bands are r²SCAN's, corrected by a fit to HSE06's own levels at 31 k-points. Near the edges the fit misses a point that is left out of it by about 1 meV, on average.", "The bands have a gap of 1.22 eV, against a gap of 0.79 eV in r²SCAN with spin–orbit coupling.", "The sums count the calculated bands' states within 1.2 eV of the band edges, with BoltzTraP2's limit on the Fermi function's argument (fd._FD_XMAX) set to 60. For the second set, our script finds the mean squared velocity at each energy in bins of 0.005 meV, on up to eight randomly shifted k-meshes.", "BoltzTraP2 interpolated the bands from 209 k-points that symmetry leaves distinct, and misses further points near the edges by about 1 meV. The crystal's lattice planes lie up to 34.8 Å apart, so each k-point near a band edge was put on a line of 16 across the zone, at right angles to those planes. As a check, the sums were repeated with lines of half as many, and with a Fourier series that is smoother from one line to the next, each time with other random shifts. That changes the given tables of Seebeck coefficients and conductivities by 3% or less, with a coefficient's size taken as at least 86 μV/K and at most 500. The values along an axis are null wherever it conducts under 2% as well as the best, since the fit's errors of a few meV can exceed the bands' own dispersion along it.", "The undoped values hang on the gap, and the coefficient above all on the assumption that electrons and holes have the same relaxation time. At 600 and 900 K they hold only for a perfect crystal, since a real one's defects can outnumber so few carriers. At 300 K so few carriers cross the gap that they aren't given.", "A Seebeck coefficient is also null where the Fermi level would lie over 0.5 eV beyond the gap, which wasn't calculated.", "The values without an axis are for grains of all orientations side by side. It can conduct under 5% as well along c as it does at best, so the coefficient there is of little use, and a few carriers of the other sign can set it.", "The highest power factor is sought among the dopings of 10¹⁷ to 10²¹ per cm³ that give the coefficient the carriers' own sign, and leave the Fermi level within 0.5 eV of the gap. At 300, 600 and 900 K its coefficient is under 100 μV/K in size, so the carriers' own conduction of heat would leave a poor thermoelectric.", "The remaining notes are on the crystal's structure and ground state.", "The ground state's band edges weren't searched for again with spin–orbit coupling, so its gap with that may be too wide."]}, "run_times": {"this_property": ["r²SCAN single point, 2 runs (20 atoms): 16 s (36 k-points) and 90 s (144 k-points) on 4 vCPUs (Intel Xeon).", "r²SCAN single point with band energies, 2 runs (20 atoms, 36 k-points): 18 s (bands at 6 k-points) and 75 s (bands at 26 k-points) on 4 vCPUs.", "r²SCAN+SOC single point with band energies, 5 runs (20 atoms, 36 k-points): from 28 s (bands at 4 k-points) to 84 s (bands at 34 k-points) on 16 vCPUs (AMD EPYC), summing to 4.1 min.", "Gaussian-process model of a hybrid's correction to the bands, 3 runs: 1 to 2 s each on 4 vCPUs (AMD EPYC), summing to 5 s.", "HSE06+SOC single point with band energies, 5 runs (20 atoms, 16 k-points, light settings): from 12 min (bands at 4 k-points) to 16 min (bands at 6 k-points) on 16 vCPUs (AMD EPYC), summing to 68 min.", "r²SCAN+SOC single point with band energies, 3 runs (20 atoms, 36 k-points, bands at 56 k-points): 2.0 to 4.0 min each on 16 vCPUs (Intel Xeon), summing to 10 min.", "BoltzTraP2, band interpolation and Boltzmann transport, 3 runs (20 atoms, 34 bands): from 23 s (113 irreducible k-points) to 2.0 min (209 irreducible k-points) on 4 vCPUs (AMD EPYC), summing to 4.0 min.", "Together these used 22 vCPU-hours."]}}